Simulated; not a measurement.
{"formula": "Bi4SnS7", "space_group": "P-3m1", "property": "effective masses", "method": {"name": "r²SCAN+rVV10 without spin–orbit coupling or phonons, as the bare bands' conductivity masses, averaged over each edge's carriers at 300 K", "program": "Our DFT code and BoltzTraP2 26.3.1", "known_error": "In our tests on two lead chalcogenides, of whose gaps spin–orbit coupling takes much, masses without it were about four times the measured ones or more."}, "notes": ["A carrier's mass is the harmonic mean over directions.", "The distance to the next band is the least at one k-point, among the states within 0.1 eV of the edge.", "Values are capped at 50 mₑ. A heavier mass is only rough, and the interpolation's noise can make it far too light.", "Coordinates of k are in the reciprocal axes of the conventional cell.", "The remaining notes are on the crystal's structure and ground state.", "The ground state's two gaps alone don't show whether spin–orbit coupling has inverted the bands.", "Without spin–orbit coupling, the gap in r²SCAN+rVV10 of a compound of Pb, Bi or Po can be far wider than the real one, as it is in PbTe and Bi₂Te₃.", "With spin–orbit coupling a gap in r²SCAN+rVV10 is usually too narrow, unless the bands are inverted, so it needn't be nearer the real one than the gap without."], "caution": "Some of these results are doubtful; see the notes after them.", "structure": {"cell": {"a": 4.027, "c": 22.076}, "sites": [["Bi", "2d", "1/3", "2/3", 0.1619], ["Bi", "2d", "1/3", "2/3", 0.4158], ["Sn", "1a", 0, 0, 0], ["S", "1b", 0, 0, 0.5], ["S", "2c", 0, 0, 0.2261], ["S", "2d", "1/3", "2/3", 0.6489], ["S", "2d", "1/3", "2/3", 0.9234]], "relaxed_in": "r²SCAN+rVV10", "starting_structure": "a calculated one, made by putting other elements into a structure from the Materials Project or the Crystallography Open Database and relaxing it with the learned potential PET-OMat"}, "values": {"electron_mass_mₑ": 0.27, "electron_masses_by_direction_mₑ": {"in the ab plane": 0.18, "along c": "over 50"}, "electron_density_of_states_mass_mₑ": 0.47, "effective_density_of_conduction_states_at_300_K_per_cm3": 8e+18, "conduction_bottom_at": "A", "distance_to_the_next_conduction_band_eV": 0.11, "hole_mass_mₑ": 1.7, "hole_masses_by_direction_mₑ": {"in the ab plane": 1.4, "along c": 2.9}, "hole_density_of_states_mass_mₑ": 5.1, "effective_density_of_valence_states_at_300_K_per_cm3": 2.9e+20, "valence_top_at": "near k = (0.32, 0, 0.22)", "distance_to_the_next_valence_band_eV": 0.14}, "ground_state": {"method": "r²SCAN+rVV10", "program": "our DFT code", "energy_above_hull_meV_per_atom": 42, "magnetic_order": "none"}, "repeats": [{"of": "a calculation of effective masses", "report": ["Carrier masses, on the structure that our DFT code relaxed, by BoltzTraP2 on VASP's bands in r²SCAN+rVV10 without spin–orbit coupling, whose gap is 0.79 eV. They are averaged over the carriers in all of a band edge's valleys at 300 K, with one relaxation time. Below, k is in the reciprocal axes of the conventional cell.", "Electrons, whose edge lies at A: 0.18 mₑ in the ab plane and 210 along c, with a harmonic mean of 0.27. Their density-of-states mass, with all bands and valleys, is 0.47 mₑ. At the edge's own wavevector, the next band lies 0.13 eV higher. Among the states within 0.1 eV of the edge, that vertical distance falls to about 0.12 eV.", "Holes, whose edge lies at a point near k = (0.32, 0, 0.22): 1.39 mₑ in the ab plane and 2.87 along c, with a harmonic mean of 1.68. Their density-of-states mass, with all bands and valleys, is 5.08 mₑ. At the edge's own wavevector, the next band lies 0.76 eV lower. Among the states within 0.1 eV of the edge, that vertical distance falls to about 0.14 eV.", "A mass over 50 mₑ is only rough, and the interpolation's noise can make it far too light.", "Each run chooses its own uniform k-mesh, which here has 200 points, so part of any difference from another run may be the mesh's."], "run_times": {"this_calculation": ["BoltzTraP2, band interpolation and Boltzmann transport (12 atoms, 5 bands, 482 irreducible k-points): 20 s on 4 vCPUs (AMD EPYC)."]}}], "notes_on_the_results": {"notes": ["Spin–orbit coupling, which is left out, takes much of HSE06's gap, so the real masses may be far from these, and even several times lighter.", "Electrons, whose edge lies at A: 0.18 mₑ in the ab plane and 220 along c, with a harmonic mean of 0.27. Their density-of-states mass, with all bands and valleys, is 0.47 mₑ. At the edge's own wavevector, the next band lies 0.13 eV higher. Among the states within 0.1 eV of the edge, that vertical distance falls to about 0.11 eV.", "Spin–orbit coupling may invert these bands, which would make these masses false.", "The remaining notes are on the crystal's structure and ground state.", "Another structure of this formula, one built by analogy with a form of SnSb₄S₇, in space group P2_1/m, lies 16 meV per atom below the crystal."]}, "run_times": {"this_property": ["Our DFT code, r²SCAN+rVV10 single point with band energies, 6 runs (12 atoms, 144 k-points): from 8 s (bands at 28 k-points) to 25 s (bands at 320 k-points) on 16 vCPUs (AMD EPYC), summing to 97 s.", "Our DFT code, r²SCAN+rVV10 single point with band energies (12 atoms, 144 k-points, bands at 1 k-point): 13 s on 4 vCPUs (AMD EPYC).", "BoltzTraP2, band interpolation and Boltzmann transport (12 atoms, 5 bands, 482 irreducible k-points): 24 s on 4 vCPUs (AMD EPYC).", "Together these used 28 vCPU-minutes."]}}